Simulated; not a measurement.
{"material": "amorphous SiO₂/largely crystalline HfO₂ with an oxide layer of 50% Ca and 50% Sn", "family": "dipole layers between amorphous silica and largely crystalline hafnia", "design": {"dopant": "Sn", "codopant": "Ca", "share": 50}, "added_cations_1e14_per_cm2": {"Ca": 3.63, "Sn": 3.63}, "method": "Learned potentials made this structure. NEP89 quenched the two films, and PET-MAD relaxed them, and then, with every mass set to 25 u, melted the middle of the stack at 5000 K, held it at 3200 K for 4.5 ps, cooled it to 1400 K in 9 ps and then to 100 K, and relaxed it. r²SCAN at 500 eV (PAW, Γ point, dipole correction) then relaxed it for up to 12 steps, towards 0.12 eV/Å. Atoms tagged 0 stayed where the potentials put them, and those tagged 2 moved as one body. The undoped stacks' and crystalline oxides' values were calculated beforehand in the DFT code, with the same PAW files. A threshold shift is the vacuum step of a blank, which is the same stack with a layer of HfO₂, less this stack's.", "check_against_measurements": "This method missed its check: for six elements, differences between mean shifts were 0.32 V off, where 0.25 was allowed and predicting no change gives 0.44. That supports a large change's direction, and not its size. The other quantities are unchecked. No measured shift was compared for Ca. No measured shift was compared for Sn.", "limits": "There is no silicon channel, gate metal or fixed charge, and the layer was put at the interface by hand. The potentials have no explicit long-range electrostatics. PET-MAD's energies favour large dipoles more than r²SCAN's do, so it probably exaggerates differences between layers. The slab's free faces can set its gap. The melt's height is fixed by an assumed volume for each oxide, which the added thickness mostly repeats.", "note": "This is one small glass. Its step scatters from glass to glass by 0.6 to 1.2 V, depending on the layer, so only the mean of many is a prediction. A state's shares are as the DFT code divides it among the atoms, and another division would give other shares.", "zero_of_the_shifts": "The blank only adds HfO₂ to HfO₂, which should shift nothing, yet its vacuum step lies 0.26 ± 0.05 V from that of the stack with no layer, for an unknown cause. So the zero of these shifts is unsure by about that much, and those from the blank were mostly more negative than the measured ones.", "threshold_shift_of_all_cells_V": {"mean": -0.522, "standard_error": 0.074, "cells": 123, "mean_from_the_stack_with_no_layer": -0.273}, "r2SCAN": {"vacuum_step_hafnia_less_silica_eV": -1.503, "slab_gap_eV": 3.502, "highest_filled_state_shares": {"O": 0.95, "Si": 0.0, "Hf": 0.03, "Sn": 0.01, "Ca": 0.02}, "lowest_empty_state_shares": {"O": 0.6, "Si": 0.05, "Hf": 0.03, "Sn": 0.29, "Ca": 0.02}, "threshold_shift_V": 0.01, "largest_force_left_eV_per_angstrom": 0.07, "dopants": {"Ca": {"effective_coordination_number": 5.44, "oxygen_bond_angstrom": 2.38, "share_of_its_oxygens_on_Si": 0.35, "share_of_its_oxygens_on_Hf": 0.7}, "Sn": {"effective_coordination_number": 4.74, "oxygen_bond_angstrom": 2.009, "share_of_its_oxygens_on_Si": 0.53, "share_of_its_oxygens_on_Hf": 0.42}}, "Si_O_Si_bridges": 42, "oxygens_on_one_Si": 12, "O_O_bonds": 0}, "HSE06_on_that_structure": {"vacuum_step_hafnia_less_silica_eV": -1.624, "slab_gap_eV": 4.598}, "structure_from_the_learned_potentials": {"cell_angstrom": [10.5, 10.5, 29.0], "elements": "O Si Si O O Si Si O O Si O O Si O O O O O Si O O O O O O O O O Si O O Si O O O Si Si O O O Si O O O Si O O Si O O Si Si Si O Si O O O O Si O O Si Si Si O Si Si O O O O Hf Hf O Hf Hf O O O Hf Hf O O O O O O O O O O Hf O O O Hf Hf Hf O O O O O O Hf O Hf O O O O O O O O O Hf Hf Hf O O O Hf O O O Hf O O Hf Hf Hf O O Hf O O Hf O O Hf O Hf Sn Ca O Ca O O Ca O Sn O Sn Ca O Sn O O O O O O", "tags": "10001011111010010011000010101010111011110000100001011100011010100010011012111211221212221212222112122111222112121122222121111112121121222211112211111111111111111111", "positions_angstrom": [[10.31, 10.24, 10.454], [2.773, 7.508, 6.29], [5.548, 6.995, 7.094], [3.584, 1.217, 8.035], [3.362, 2.333, 10.35], [3.217, 6.475, 8.8], [0.005, 6.451, 10.327], [3.843, 2.172, 12.912], [4.731, 10.477, 10.009], [6.507, 9.116, 13.36], [7.684, 2.624, 9.454], [2.497, 7.604, 7.889], [2.776, 1.009, 13.542], [8.548, 8.969, 6.132], [0.393, 4.509, 6.868], [2.954, 6.68, 15.958], [6.854, 7.806, 7.606], [10.115, 5.268, 9.231], [3.508, 0.928, 9.581], [5.398, 7.973, 13.766], [9.142, 8.653, 8.702], [6.147, 5.694, 6.332], [2.276, 0.732, 5.902], [8.913, 0.657, 7.669], [3.382, 4.488, 11.798], [10.33, 0.14, 5.524], [2.062, 0.305, 9.919], [8.212, 4.478, 7.575], [1.062, 0.517, 11.182], [4.796, 1.503, 5.752], [9.223, 6.639, 11.296], [2.027, 4.667, 6.822], [3.17, 6.684, 10.412], [0.315, 1.834, 11.792], [5.996, 10.168, 12.227], [0.05, 9.358, 9.122], [6.48, 3.773, 9.664], [2.075, 0.05, 12.404], [6.195, 8.268, 10.407], [2.819, 6.547, 13.203], [6.69, 4.342, 7.033], [7.545, 0.778, 5.408], [4.416, 7.71, 6.137], [2.776, 3.269, 6.412], [6.108, 9.878, 10.617], [5.593, 3.934, 8.175], [2.401, 5.958, 5.854], [9.656, 5.201, 7.684], [9.346, 6.672, 7.073], [9.602, 3.083, 13.928], [8.824, 0.057, 6.137], [4.097, 3.079, 11.553], [3.02, 5.714, 14.623], [0.63, 7.857, 9.774], [1.202, 10.078, 6.23], [2.55, 5.073, 8.31], [4.798, 6.534, 8.454], [1.015, 5.743, 11.427], [5.606, 3.272, 10.97], [6.364, 1.635, 6.165], [7.043, 5.254, 9.96], [6.475, 1.238, 7.748], [10.402, 1.778, 13.406], [3.366, 1.736, 6.519], [7.773, 1.135, 8.731], [0.888, 9.844, 7.82], [2.609, 5.891, 11.715], [8.456, 7.984, 7.398], [6.737, 3.186, 5.92], [6.948, 5.733, 12.725], [7.396, 0.07, 9.896], [1.851, 8.677, 5.636], [4.724, 3.542, 19.401], [4.667, 2.405, 23.166], [6.366, 2.448, 19.733], [8.043, 3.522, 19.478], [1.369, 8.823, 19.32], [2.916, 1.257, 23.59], [9.967, 9.641, 19.689], [4.444, 10.088, 17.759], [2.914, 10.322, 22.062], [6.419, 10.321, 22.061], [9.47, 7.264, 14.761], [4.666, 3.658, 21.584], [6.005, 7.005, 16.282], [6.419, 8.948, 23.531], [9.917, 8.947, 23.542], [8.178, 8.91, 21.579], [0.912, 7.192, 18.071], [2.914, 6.509, 23.591], [3.195, 7.686, 19.094], [4.667, 0.933, 21.775], [9.914, 5.067, 22.067], [8.166, 6.186, 21.771], [6.418, 1.256, 23.589], [2.908, 10.128, 19.954], [7.997, 8.822, 19.349], [4.666, 7.656, 23.163], [2.799, 6.025, 17.997], [1.158, 8.91, 21.579], [8.169, 3.66, 21.582], [6.428, 10.079, 19.953], [6.46, 4.996, 19.905], [7.678, 4.443, 17.682], [1.166, 0.937, 21.774], [2.913, 5.069, 22.069], [4.665, 6.183, 21.776], [1.23, 3.554, 19.511], [4.652, 5.157, 17.954], [6.418, 3.698, 23.537], [4.609, 2.31, 17.796], [8.168, 0.936, 21.771], [4.497, 4.975, 14.618], [8.455, 7.152, 18.065], [1.165, 3.658, 21.587], [2.912, 8.949, 23.531], [6.416, 6.508, 23.59], [8.168, 2.403, 23.164], [6.416, 5.07, 22.066], [6.518, 6.076, 17.993], [4.667, 8.908, 21.579], [1.622, 4.41, 17.686], [7.864, 8.409, 12.788], [8.314, 3.299, 16.05], [6.181, 7.701, 19.144], [9.916, 4.458, 19.907], [1.899, 4.562, 14.634], [8.168, 7.656, 23.162], [8.127, 10.033, 17.88], [9.912, 3.695, 23.541], [9.966, 0.503, 17.673], [2.879, 1.14, 18.146], [1.163, 7.656, 23.163], [2.824, 4.984, 19.892], [9.913, 6.504, 23.591], [9.917, 10.318, 22.064], [9.916, 1.252, 23.592], [1.164, 6.184, 21.775], [4.683, 9.048, 19.457], [1.434, 10.056, 17.807], [10.054, 1.986, 16.214], [9.912, 6.912, 16.724], [2.916, 3.698, 23.542], [1.165, 2.403, 23.169], [9.008, 9.227, 14.554], [4.625, 2.571, 15.48], [9.954, 9.236, 16.322], [6.48, 1.046, 17.932], [2.478, 2.143, 16.469], [7.043, 9.758, 14.768], [9.285, 5.339, 13.47], [8.638, 2.056, 18.285], [6.143, 6.127, 14.487], [3.652, 0.288, 14.652], [1.017, 3.377, 15.956], [4.38, 8.904, 15.695], [1.428, 1.834, 14.102], [7.272, 6.837, 11.16], [7.559, 4.836, 15.021], [9.728, 0.322, 13.643], [6.796, 2.164, 15.92], [10.05, 4.923, 16.166], [3.014, 2.425, 19.728], [0.801, 1.795, 18.699]]}, "structure_after_r2SCAN": {"cell_angstrom": [10.5, 10.5, 29.0], "elements": "O Si Si O O Si Si O O Si O O Si O O O O O Si O O O O O O O O O Si O O Si O O O Si Si O O O Si O O O Si O O Si O O Si Si Si O Si O O O O Si O O Si Si Si O Si Si O O O O Hf Hf O Hf Hf O O O Hf Hf O O O O O O O O O O Hf O O O Hf Hf Hf O O O O O O Hf O Hf O O O O O O O O O Hf Hf Hf O O O Hf O O O Hf O O Hf Hf Hf O O Hf O O Hf O O Hf O Hf Sn Ca O Ca O O Ca O Sn O Sn Ca O Sn O O O O O O", "tags": "10001011111010010011000010101010111011110000100001011100011010100010011012111211221212221212222112122111222112121122222121111112121121222211112211111111111111111111", "positions_angstrom": [[10.327, 10.255, 10.447], [2.773, 7.508, 6.29], [5.548, 6.995, 7.094], [3.584, 1.217, 8.035], [3.343, 2.397, 10.313], [3.217, 6.475, 8.8], [0.011, 6.471, 10.3], [3.898, 2.239, 12.859], [4.751, 10.567, 10.04], [6.621, 9.232, 13.332], [7.688, 2.629, 9.446], [2.497, 7.604, 7.889], [2.806, 1.102, 13.485], [8.548, 8.969, 6.132], [0.393, 4.509, 6.868], [3.057, 6.83, 15.826], [6.854, 7.806, 7.606], [10.115, 5.268, 9.231], [3.512, 0.975, 9.583], [5.492, 8.117, 13.731], [9.142, 8.653, 8.702], [6.147, 5.694, 6.332], [2.276, 0.732, 5.902], [8.913, 0.657, 7.669], [3.378, 4.545, 11.761], [10.33, 0.14, 5.524], [2.081, 0.325, 9.901], [8.212, 4.478, 7.575], [1.074, 0.562, 11.148], [4.796, 1.503, 5.752], [9.212, 6.689, 11.228], [2.027, 4.667, 6.822], [3.159, 6.738, 10.387], [0.375, 1.936, 11.669], [6.08, 10.289, 12.224], [0.05, 9.358, 9.122], [6.499, 3.798, 9.647], [2.086, 0.12, 12.377], [6.142, 8.33, 10.424], [2.912, 6.69, 13.108], [6.69, 4.342, 7.033], [7.545, 0.778, 5.408], [4.416, 7.71, 6.137], [2.776, 3.269, 6.412], [6.118, 9.94, 10.631], [5.593, 3.934, 8.175], [2.401, 5.958, 5.854], [9.656, 5.201, 7.684], [9.346, 6.672, 7.073], [9.633, 3.216, 13.78], [8.824, 0.057, 6.137], [4.1, 3.146, 11.501], [3.128, 5.849, 14.511], [0.644, 7.871, 9.757], [1.202, 10.078, 6.23], [2.55, 5.073, 8.31], [4.798, 6.534, 8.454], [1.012, 5.798, 11.433], [5.614, 3.325, 10.948], [6.364, 1.635, 6.165], [7.058, 5.289, 9.909], [6.475, 1.238, 7.748], [10.455, 1.918, 13.284], [3.366, 1.736, 6.519], [7.773, 1.135, 8.731], [0.888, 9.844, 7.82], [2.615, 5.952, 11.686], [8.456, 7.984, 7.398], [6.737, 3.186, 5.92], [6.922, 5.813, 12.645], [7.422, 0.07, 9.889], [1.851, 8.677, 5.636], [4.926, 3.718, 19.222], [4.872, 2.607, 22.983], [6.568, 2.637, 19.544], [8.242, 3.716, 19.291], [1.578, 9.02, 19.138], [3.121, 1.459, 23.408], [10.174, 9.839, 19.497], [4.633, 10.28, 17.587], [3.119, 10.525, 21.88], [6.625, 10.523, 21.878], [9.675, 7.405, 14.624], [4.872, 3.86, 21.402], [6.1, 7.198, 16.195], [6.624, 9.15, 23.348], [10.122, 9.149, 23.36], [8.383, 9.112, 21.397], [1.097, 7.37, 17.942], [3.12, 6.711, 23.409], [3.414, 7.897, 18.884], [4.872, 1.136, 21.593], [10.12, 5.269, 21.884], [8.372, 6.388, 21.589], [6.623, 1.458, 23.406], [3.11, 10.33, 19.773], [8.196, 9.027, 19.173], [4.872, 7.858, 22.98], [2.992, 6.199, 17.876], [1.364, 9.112, 21.397], [8.374, 3.862, 21.4], [6.634, 10.29, 19.765], [6.66, 5.187, 19.743], [7.851, 4.649, 17.529], [1.371, 1.139, 21.591], [3.118, 5.271, 21.887], [4.87, 6.385, 21.594], [1.42, 3.724, 19.341], [4.837, 5.34, 17.815], [6.623, 3.9, 23.355], [4.796, 2.494, 17.616], [8.374, 1.139, 21.588], [4.597, 5.109, 14.532], [8.643, 7.348, 17.897], [1.371, 3.86, 21.404], [3.118, 9.151, 23.348], [6.622, 6.71, 23.407], [8.374, 2.606, 22.982], [6.622, 5.272, 21.884], [6.7, 6.28, 17.867], [4.873, 9.11, 21.397], [1.819, 4.58, 17.525], [7.948, 8.496, 12.724], [8.486, 3.463, 15.912], [6.387, 7.9, 19.017], [10.118, 4.642, 19.723], [1.996, 4.715, 14.474], [8.373, 7.858, 22.98], [8.329, 10.228, 17.702], [10.118, 3.898, 23.358], [10.167, 0.667, 17.477], [3.08, 1.326, 17.97], [1.368, 7.859, 22.981], [2.998, 5.182, 19.728], [10.119, 6.706, 23.409], [10.122, 10.52, 21.882], [10.122, 1.455, 23.409], [1.369, 6.386, 21.593], [4.894, 9.254, 19.285], [1.646, 10.226, 17.609], [10.242, 2.133, 16.025], [10.114, 7.059, 16.59], [3.122, 3.9, 23.359], [1.371, 2.605, 22.986], [9.154, 9.336, 14.422], [4.793, 2.709, 15.28], [10.152, 9.392, 16.16], [6.666, 1.228, 17.733], [2.664, 2.325, 16.289], [7.217, 9.885, 14.705], [9.378, 5.482, 13.36], [8.824, 2.284, 18.042], [6.238, 6.277, 14.43], [3.674, 0.369, 14.586], [1.185, 3.541, 15.828], [4.373, 9.009, 15.615], [1.483, 1.998, 13.976], [7.264, 6.893, 11.088], [7.718, 5.059, 14.94], [9.818, 0.442, 13.498], [6.958, 2.357, 15.737], [10.217, 5.071, 16.032], [3.207, 2.614, 19.552], [0.99, 1.975, 18.51]]}, "run_times": ["melt and quench of 2 cells with the learned potential PET-MAD, 64 runs (164 atoms): 2,916 to 5,098 s each on 4 vCPUs (AMD EPYC, Intel Xeon).", "r²SCAN relaxation, 128 runs (164 atoms): 119 to 1,020 s each on 16 vCPUs (AMD EPYC, Intel Xeon).", "HSE06 single point, 2 runs (164 atoms): 821 to 843 s each on 16 vCPUs (Intel Xeon)."]}